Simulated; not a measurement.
{"material": "amorphous Sr₀.₈Mg₀.₂O₁ on GaN", "family": "amorphous insulators on GaN and silicon carbide", "design": {"channel": "GaN", "host": "Sr", "guest": "Mg", "share": 0.2, "nitrogen": 0}, "what": "one periodic stack of amorphous Sr₀.₈Mg₀.₂O₁ and GaN(0001), with two interfaces", "formula": "Ga120Mg11Sr44H18N120O64", "method": "Quenched from the melt with the learned potential PET-MAD, and partly relaxed in r²SCAN with the channel's inner planes held. The barriers use this stack's line-up, HSE06 edges for the channel, and dielectric-dependent PBE0 edges for the vibrating glass. The channel is two mirrored halves, whose backs are capped with hydrogen and face each other across a gap.", "check_against_measurements": {"summary": "Barriers for holes were compared with 18 photoemission values from three groups, mostly of simple oxides on GaN. A change of insulator within one group's values was 0.63 eV off, against 1.03 eV for predicting no change, but among the metal oxides alone it was hardly better than predicting no change. Barriers for electrons failed the same check (1.6 eV off, no better than no change), and oxynitrides, the interface's own dipole and the other properties are unchecked.", "properties": {"barrier for holes": {"bar": "missed, with an error in a change of 0.63 eV, where 0.5 was allowed and predicting no change gives 1.03", "least_change_taken_as_resolved": "0.65 eV"}}, "failed": {"barrier for electrons": "an error in a change of 1.63 eV, against a bar of 0.50 and 1.60 for predicting no change"}}, "known_limit": "Against 12 measured cases on GaN and SiC, ten of this method's conduction edges were within about 0.8 eV, as often high as low. MgO's was about 3 eV too low, and that of an oxide of Al and Ti 1.5 eV too high. So a change in the barrier for electrons between insulators was no better than predicting none.", "caveats": ["By our own rule, a cell is partly crystallised if its cations' strongest Bragg peak is over half a perfect crystal's. Glassy ones have 0.15 to 0.4 of it, and some lie between.", "The hybrid's gaps of these glasses can miss those of real films by about 2 eV either way. Silica's is 9.9 eV against a measured 8.9 (Afanas'ev and Stesmans, 2000), and MgO's barriers on GaN are 2.3 eV for holes and 0.1 for electrons, against a measured 1.2 and 2.8 (Supardan and colleagues, 2019)."], "quench_ps": 13.8, "partly_crystallised": false, "strongest_bragg_peak_of_the_cations": 0.339, "barriers_ev": {"electrons": 1.143, "holes": 0.286}, "r2scan_gap_at_one_k_point_ev": 1.258, "largest_force_left_ev_angstrom": 0.09, "structure_from_learned_potential": {"lattice_angstrom": [[9.567, 5.524, 0.0], [-9.567, 5.524, 0.0], [0.0, 0.0, 51.448]], "sites_fractional": [["Ga", 0.0007, 0.4977, 0.5375], ["Ga", 0.1633, 0.8237, 0.5472], ["Ga", 0.9977, 0.9916, 0.5482], ["Ga", 0.1694, 0.3481, 0.5469], ["Ga", 0.3582, 0.6745, 0.5454], ["Ga", 0.3318, 0.1665, 0.5375], ["Ga", 0.5065, 0.4925, 0.5476], ["Ga", 0.6452, 0.8217, 0.5442], ["Ga", 0.5036, 0.0156, 0.546], ["Ga", 0.6823, 0.3345, 0.5482], ["Ga", 0.8318, 0.6715, 0.547], ["Ga", 0.8281, 0.1544, 0.5477], ["N", 0.1772, 0.6626, 0.5337], ["N", 0.3261, 0.995, 0.533], ["N", 0.1635, 0.1713, 0.5349], ["N", 0.3434, 0.5011, 0.5333], ["N", 0.4985, 0.8492, 0.5306], ["N", 0.5083, 0.3279, 0.533], ["N", 0.6627, 0.6629, 0.5331], ["N", 0.828, 0.9873, 0.5343], ["N", 0.6743, 0.1707, 0.5326], ["N", 0.8366, 0.5069, 0.5325], ["N", 0.0023, 0.8307, 0.5333], ["N", 0.9945, 0.3255, 0.5327], ["Ga", 0.1705, 0.6687, 0.4946], ["Ga", 0.3329, 0.9969, 0.4944], ["Ga", 0.1632, 0.1667, 0.495], ["Ga", 0.3351, 0.5002, 0.4953], ["Ga", 0.5003, 0.8357, 0.4938], ["Ga", 0.5037, 0.3354, 0.4946], ["Ga", 0.6663, 0.6662, 0.4952], ["Ga", 0.8324, 0.9981, 0.4959], ["Ga", 0.6681, 0.1674, 0.4953], ["Ga", 0.8311, 0.5009, 0.4944], ["Ga", 1.0, 0.8329, 0.4956], ["Ga", 0.9985, 0.3294, 0.4944], ["N", 0.0, 0.5, 0.4824], ["N", 0.1667, 0.8333, 0.4824], ["N", 0.0, 0.0, 0.4824], ["N", 0.1667, 0.3333, 0.4824], ["N", 0.3333, 0.6667, 0.4824], ["N", 0.3333, 0.1667, 0.4824], ["N", 0.5, 0.5, 0.4824], ["N", 0.6667, 0.8333, 0.4824], ["N", 0.5, 0.0, 0.4824], ["N", 0.6667, 0.3333, 0.4824], ["N", 0.8333, 0.6667, 0.4824], ["N", 0.8333, 0.1667, 0.4824], ["Ga", 0.0, 0.5, 0.4444], ["Ga", 0.1667, 0.8333, 0.4444], ["Ga", 0.0, 0.0, 0.4444], ["Ga", 0.1667, 0.3333, 0.4444], ["Ga", 0.3333, 0.6667, 0.4444], ["Ga", 0.3333, 0.1667, 0.4444], ["Ga", 0.5, 0.5, 0.4444], ["Ga", 0.6667, 0.8333, 0.4444], ["Ga", 0.5, 0.0, 0.4444], ["Ga", 0.6667, 0.3333, 0.4444], ["Ga", 0.8333, 0.6667, 0.4444], ["Ga", 0.8333, 0.1667, 0.4444], ["N", 0.1667, 0.6667, 0.432], ["N", 0.3333, 1.0, 0.432], ["N", 0.1667, 0.1667, 0.432], ["N", 0.3333, 0.5, 0.432], ["N", 0.5, 0.8333, 0.432], ["N", 0.5, 0.3333, 0.432], ["N", 0.6667, 0.6667, 0.432], ["N", 0.8333, 1.0, 0.432], ["N", 0.6667, 0.1667, 0.432], ["N", 0.8333, 0.5, 0.432], ["N", 0.0, 0.8333, 0.432], ["N", 1.0, 0.3333, 0.432], ["Ga", 0.1667, 0.6667, 0.3939], ["Ga", 0.3333, 1.0, 0.3939], ["Ga", 0.1667, 0.1667, 0.3939], ["Ga", 0.3333, 0.5, 0.3939], ["Ga", 0.5, 0.8333, 0.3939], ["Ga", 0.5, 0.3333, 0.3939], ["Ga", 0.6667, 0.6667, 0.3939], ["Ga", 0.8333, 1.0, 0.3939], ["Ga", 0.6667, 0.1667, 0.3939], ["Ga", 0.8333, 0.5, 0.3939], ["Ga", 0.0, 0.8333, 0.3939], ["Ga", 1.0, 0.3333, 0.3939], ["N", 0.0, 0.5, 0.3815], ["N", 0.1667, 0.8333, 0.3815], ["N", 0.0, 0.0, 0.3815], ["N", 0.1667, 0.3333, 0.3815], ["N", 0.3333, 0.6667, 0.3815], ["N", 0.3333, 0.1667, 0.3815], ["N", 0.5, 0.5, 0.3815], ["N", 0.6667, 0.8333, 0.3815], ["N", 0.5, 0.0, 0.3815], ["N", 0.6667, 0.3333, 0.3815], ["N", 0.8333, 0.6667, 0.3815], ["N", 0.8333, 0.1667, 0.3815], ["Ga", 0.0, 0.5, 0.3434], ["Ga", 0.1667, 0.8333, 0.3434], ["Ga", 0.0, 0.0, 0.3434], ["Ga", 0.1667, 0.3333, 0.3434], ["Ga", 0.3333, 0.6667, 0.3434], ["Ga", 0.3333, 0.1667, 0.3434], ["Ga", 0.5, 0.5, 0.3434], ["Ga", 0.6667, 0.8333, 0.3434], ["Ga", 0.5, 0.0, 0.3434], ["Ga", 0.6667, 0.3333, 0.3434], ["Ga", 0.8333, 0.6667, 0.3434], ["Ga", 0.8333, 0.1667, 0.3434], ["N", 0.1667, 0.6667, 0.331], ["N", 0.3333, 1.0, 0.331], ["N", 0.1667, 0.1667, 0.331], ["N", 0.3333, 0.5, 0.331], ["N", 0.5, 0.8333, 0.331], ["N", 0.5, 0.3333, 0.331], ["N", 0.6667, 0.6667, 0.331], ["N", 0.8333, 1.0, 0.331], ["N", 0.6667, 0.1667, 0.331], ["N", 0.8333, 0.5, 0.331], ["N", 0.0, 0.8333, 0.331], ["N", 1.0, 0.3333, 0.331], ["H", 0.3333, 1.0, 0.3112], ["H", 0.1667, 0.1667, 0.3112], ["H", 0.3333, 0.5, 0.3112], ["H", 0.5, 0.8333, 0.3112], ["H", 0.6667, 0.6667, 0.3112], ["H", 0.6667, 0.1667, 0.3112], ["H", 0.8333, 0.5, 0.3112], ["H", 0.0, 0.8333, 0.3112], ["H", 1.0, 0.3333, 0.3112], ["Ga", 0.9952, 0.5008, 0.9971], ["Ga", 0.1752, 0.8348, 0.9975], ["Ga", 0.9837, 0.9828, 0.9984], ["Ga", 0.1673, 0.3422, 0.9981], ["Ga", 0.3508, 0.6675, 0.0052], ["Ga", 0.3301, 0.1745, 0.9991], ["Ga", 0.5031, 0.5167, 0.0057], ["Ga", 0.6491, 0.8181, 0.004], ["Ga", 0.5048, 0.0034, 0.9981], ["Ga", 0.6628, 0.3352, 0.9995], ["Ga", 0.8268, 0.6594, 0.9982], ["Ga", 0.8372, 0.1653, 0.9983], ["N", 0.1734, 0.6643, 0.0103], ["N", 0.3379, 0.0076, 0.0106], ["N", 0.1539, 0.1631, 0.0102], ["N", 0.3279, 0.4929, 0.0155], ["N", 0.4991, 0.844, 0.0153], ["N", 0.4983, 0.3414, 0.0122], ["N", 0.675, 0.6701, 0.0156], ["N", 0.8225, 0.9918, 0.0117], ["N", 0.6695, 0.1691, 0.0112], ["N", 0.8319, 0.4982, 0.0123], ["N", 0.0015, 0.8255, 0.0108], ["N", 0.9991, 0.3358, 0.0111], ["Ga", 0.1657, 0.6661, 0.0497], ["Ga", 0.3342, 0.0008, 0.0494], ["Ga", 0.1645, 0.1662, 0.0492], ["Ga", 0.3312, 0.4976, 0.0526], ["Ga", 0.5004, 0.8362, 0.0524], ["Ga", 0.5, 0.333, 0.0506], ["Ga", 0.6694, 0.6675, 0.0526], ["Ga", 0.8331, 0.0003, 0.0502], ["Ga", 0.6673, 0.1667, 0.0495], ["Ga", 0.8333, 0.4998, 0.0499], ["Ga", 0.0002, 0.832, 0.0494], ["Ga", 0.9999, 0.3342, 0.0495], ["N", 0.0, 0.5, 0.0629], ["N", 0.1667, 0.8333, 0.0629], ["N", 0.0, 0.0, 0.0629], ["N", 0.1667, 0.3333, 0.0629], ["N", 0.3333, 0.6667, 0.0629], ["N", 0.3333, 0.1667, 0.0629], ["N", 0.5, 0.5, 0.0629], ["N", 0.6667, 0.8333, 0.0629], ["N", 0.5, 0.0, 0.0629], ["N", 0.6667, 0.3333, 0.0629], ["N", 0.8333, 0.6667, 0.0629], ["N", 0.8333, 0.1667, 0.0629], ["Ga", 0.0, 0.5, 0.101], ["Ga", 0.1667, 0.8333, 0.101], ["Ga", 0.0, 0.0, 0.101], ["Ga", 0.1667, 0.3333, 0.101], ["Ga", 0.3333, 0.6667, 0.101], ["Ga", 0.3333, 0.1667, 0.101], ["Ga", 0.5, 0.5, 0.101], ["Ga", 0.6667, 0.8333, 0.101], ["Ga", 0.5, 0.0, 0.101], ["Ga", 0.6667, 0.3333, 0.101], ["Ga", 0.8333, 0.6667, 0.101], ["Ga", 0.8333, 0.1667, 0.101], ["N", 0.1667, 0.6667, 0.1134], ["N", 0.3333, 1.0, 0.1134], ["N", 0.1667, 0.1667, 0.1134], ["N", 0.3333, 0.5, 0.1134], ["N", 0.5, 0.8333, 0.1134], ["N", 0.5, 0.3333, 0.1134], ["N", 0.6667, 0.6667, 0.1134], ["N", 0.8333, 1.0, 0.1134], ["N", 0.6667, 0.1667, 0.1134], ["N", 0.8333, 0.5, 0.1134], ["N", 0.0, 0.8333, 0.1134], ["N", 1.0, 0.3333, 0.1134], ["Ga", 0.1667, 0.6667, 0.1514], ["Ga", 0.3333, 1.0, 0.1514], ["Ga", 0.1667, 0.1667, 0.1514], ["Ga", 0.3333, 0.5, 0.1514], ["Ga", 0.5, 0.8333, 0.1514], ["Ga", 0.5, 0.3333, 0.1514], ["Ga", 0.6667, 0.6667, 0.1514], ["Ga", 0.8333, 1.0, 0.1514], ["Ga", 0.6667, 0.1667, 0.1514], ["Ga", 0.8333, 0.5, 0.1514], ["Ga", 0.0, 0.8333, 0.1514], ["Ga", 1.0, 0.3333, 0.1514], ["N", 0.0, 0.5, 0.1639], ["N", 0.1667, 0.8333, 0.1639], ["N", 0.0, 0.0, 0.1639], ["N", 0.1667, 0.3333, 0.1639], ["N", 0.3333, 0.6667, 0.1639], ["N", 0.3333, 0.1667, 0.1639], ["N", 0.5, 0.5, 0.1639], ["N", 0.6667, 0.8333, 0.1639], ["N", 0.5, 0.0, 0.1639], ["N", 0.6667, 0.3333, 0.1639], ["N", 0.8333, 0.6667, 0.1639], ["N", 0.8333, 0.1667, 0.1639], ["Ga", 0.0, 0.5, 0.2019], ["Ga", 0.1667, 0.8333, 0.2019], ["Ga", 0.0, 0.0, 0.2019], ["Ga", 0.1667, 0.3333, 0.2019], ["Ga", 0.3333, 0.6667, 0.2019], ["Ga", 0.3333, 0.1667, 0.2019], ["Ga", 0.5, 0.5, 0.2019], ["Ga", 0.6667, 0.8333, 0.2019], ["Ga", 0.5, 0.0, 0.2019], ["Ga", 0.6667, 0.3333, 0.2019], ["Ga", 0.8333, 0.6667, 0.2019], ["Ga", 0.8333, 0.1667, 0.2019], ["N", 0.1667, 0.6667, 0.2144], ["N", 0.3333, 1.0, 0.2144], ["N", 0.1667, 0.1667, 0.2144], ["N", 0.3333, 0.5, 0.2144], ["N", 0.5, 0.8333, 0.2144], ["N", 0.5, 0.3333, 0.2144], ["N", 0.6667, 0.6667, 0.2144], ["N", 0.8333, 1.0, 0.2144], ["N", 0.6667, 0.1667, 0.2144], ["N", 0.8333, 0.5, 0.2144], ["N", 0.0, 0.8333, 0.2144], ["N", 1.0, 0.3333, 0.2144], ["H", 0.3333, 1.0, 0.2342], ["H", 0.1667, 0.1667, 0.2342], ["H", 0.3333, 0.5, 0.2342], ["H", 0.5, 0.8333, 0.2342], ["H", 0.6667, 0.6667, 0.2342], ["H", 0.6667, 0.1667, 0.2342], ["H", 0.8333, 0.5, 0.2342], ["H", 0.0, 0.8333, 0.2342], ["H", 1.0, 0.3333, 0.2342], ["O", 0.2848, 0.9946, 0.6334], ["O", 0.5058, 0.0702, 0.5798], ["Sr", 0.1512, 0.4339, 0.665], ["Sr", 0.8285, 0.7647, 0.6736], ["O", 0.1068, 0.7191, 0.7643], ["Sr", 0.6329, 0.6155, 0.8864], ["O", 0.5002, 0.6741, 0.9789], ["O", 0.4602, 0.3294, 0.9059], ["Mg", 0.6848, 0.9114, 0.8616], ["O", 0.3837, 0.5537, 0.6919], ["Sr", 0.2718, 0.6554, 0.9485], ["O", 0.9426, 0.3411, 0.7513], ["Mg", 0.5996, 0.2756, 0.8961], ["O", 0.8554, 0.4355, 0.8072], ["Mg", 0.6907, 0.1682, 0.6023], ["Sr", 0.8663, 0.6188, 0.7787], ["Mg", 0.7867, 0.188, 0.8893], ["O", 0.4919, 0.675, 0.9182], ["Sr", 0.9461, 0.5224, 0.8839], ["O", 0.699, 0.4994, 0.6877], ["Sr", 0.8192, 0.4351, 0.6553], ["O", 0.6638, 0.1971, 0.7048], ["O", 0.8159, 0.5826, 0.9108], ["O", 0.164, 0.4065, 0.5799], ["O", 0.2682, 0.2885, 0.6292], ["O", 0.9782, 0.5183, 0.9615], ["O", 0.4176, 0.874, 0.697], ["Sr", 0.1206, 0.5165, 0.7806], ["O", 0.6075, 0.3337, 0.6295], ["O", 0.9907, 0.2959, 0.8846], ["O", 0.0733, 0.9897, 0.8007], ["O", 0.9694, 0.9936, 0.6407], ["Sr", 0.1661, 0.0857, 0.7112], ["Sr", 0.2095, 0.4133, 0.7256], ["Sr", 0.1391, 0.7627, 0.6575], ["Sr", 0.9917, 0.7829, 0.9388], ["Sr", 0.6825, 0.8812, 0.9415], ["Sr", 0.4909, 0.0955, 0.6637], ["O", 0.1993, 0.3982, 0.9629], ["O", 0.6815, 0.4291, 0.7535], ["Mg", 0.6978, 0.494, 0.6009], ["O", 0.2036, 0.8352, 0.9622], ["Sr", 0.8287, 0.1158, 0.7242], ["O", 0.9407, 0.648, 0.6283], ["O", 0.3602, 0.5852, 0.7629], ["Sr", 0.7091, 0.2448, 0.7734], ["Sr", 0.5061, 0.3009, 0.7169], ["Sr", 0.4847, 0.456, 0.7696], ["Sr", 0.9311, 0.3045, 0.8343], ["Mg", 0.0011, 0.8022, 0.6], ["Sr", 0.8516, 0.4484, 0.7173], ["Sr", 0.5254, 0.7609, 0.7271], ["Sr", 0.2559, 0.4144, 0.87], ["O", 0.0386, 0.2195, 0.6962], ["Mg", 0.3089, 0.147, 0.8894], ["Mg", 0.6906, 0.1815, 0.9516], ["O", 0.0578, 0.8511, 0.6933], ["O", 0.4443, 0.0714, 0.89], ["Sr", 0.0052, 0.3658, 0.9328], ["Sr", 0.7432, 0.8565, 0.606], ["O", 0.5356, 0.9925, 0.9618], ["Sr", 0.1872, 0.7734, 0.7185], ["Sr", 0.0389, 0.5175, 0.6032], ["Sr", 0.4791, 0.4518, 0.9455], ["Sr", 0.3843, 0.5312, 0.6068], ["Sr", 0.9799, 0.0304, 0.8808], ["Sr", 0.3764, 0.8669, 0.6066], ["O", 0.1484, 0.7798, 0.5817], ["O", 0.603, 0.6658, 0.6353], ["O", 0.1662, 0.6183, 0.907], ["Sr", 0.0379, 0.189, 0.6065], ["O", 0.7233, 0.9925, 0.8976], ["O", 0.3451, 0.0332, 0.7343], ["O", 0.9427, 0.3185, 0.6347], ["O", 0.4837, 0.4938, 0.8495], ["Sr", 0.4059, 0.2076, 0.6031], ["O", 0.6153, 0.0104, 0.6322], ["Mg", 0.5091, 0.0252, 0.7229], ["O", 0.7491, 0.3615, 0.5818], ["O", 0.2029, 0.179, 0.8632], ["Sr", 0.2532, 0.9684, 0.7765], ["O", 0.9406, 0.944, 0.9635], ["O", 0.815, 0.6789, 0.5823], ["O", 0.7577, 0.2893, 0.919], ["O", 0.7704, 0.0626, 0.8359], ["O", 0.0071, 0.9759, 0.5833], ["O", 0.3284, 0.2054, 0.9642], ["O", 0.468, 0.1964, 0.8103], ["O", 0.6742, 0.6406, 0.7996], ["Sr", 0.3646, 0.0478, 0.9396], ["Sr", 0.4965, 0.7681, 0.664], ["Sr", 0.6406, 0.4261, 0.8288], ["Sr", 0.8465, 0.0933, 0.6624], ["O", 0.8511, 0.1657, 0.9622], ["O", 0.4874, 0.8211, 0.8509], ["O", 0.7207, 0.2979, 0.865], ["O", 0.1479, 0.0229, 0.9136], ["O", 0.8119, 0.1157, 0.5824], ["Sr", 0.8384, 0.889, 0.8139], ["Mg", 0.7901, 0.4776, 0.9447], ["Mg", 0.1951, 0.1031, 0.6491], ["O", 0.7206, 0.8905, 0.6942], ["Sr", 0.1127, 0.1537, 0.9466], ["O", 0.0499, 0.5541, 0.6882], ["O", 0.2636, 0.6443, 0.6319], ["O", 0.617, 0.9974, 0.7505], ["O", 0.7681, 0.6231, 0.9643], ["Sr", 0.54, 0.0733, 0.8421], ["O", 0.5136, 0.445, 0.5815], ["O", 0.1875, 0.4267, 0.8242], ["Sr", 0.2424, 0.2083, 0.8187], ["O", 0.3116, 0.2885, 0.7424], ["Sr", 0.4534, 0.6381, 0.819], ["Sr", 0.4887, 0.4385, 0.6616], ["Sr", 0.4036, 0.811, 0.8924], ["O", 0.3414, 0.191, 0.6785], ["O", 0.7975, 0.8214, 0.8602], ["O", 0.5038, 0.735, 0.5739], ["O", 0.6406, 0.3171, 0.964]]}, "structure_after_r2scan": {"lattice_angstrom": [[9.567, 5.524, 0.0], [-9.567, 5.524, 0.0], [0.0, 0.0, 51.448]], "sites_fractional": [["Ga", 0.0004, 0.4971, 0.5386], ["Ga", 0.1639, 0.8238, 0.5473], ["Ga", 0.9983, 0.9915, 0.5485], ["Ga", 0.1699, 0.3483, 0.547], ["Ga", 0.3572, 0.6737, 0.5455], ["Ga", 0.3326, 0.1664, 0.5382], ["Ga", 0.5066, 0.4927, 0.5477], ["Ga", 0.6447, 0.821, 0.5449], ["Ga", 0.504, 0.0152, 0.5461], ["Ga", 0.6819, 0.3336, 0.5483], ["Ga", 0.8323, 0.6713, 0.5472], ["Ga", 0.8286, 0.1542, 0.5478], ["N", 0.1766, 0.6621, 0.5337], ["N", 0.3269, 0.9951, 0.533], ["N", 0.1643, 0.1713, 0.5349], ["N", 0.3436, 0.5013, 0.5332], ["N", 0.4987, 0.8484, 0.5307], ["N", 0.5083, 0.328, 0.533], ["N", 0.6631, 0.6632, 0.5332], ["N", 0.8281, 0.9867, 0.5345], ["N", 0.6745, 0.1701, 0.5326], ["N", 0.8367, 0.5065, 0.5327], ["N", 0.0027, 0.8307, 0.5333], ["N", 0.9948, 0.3257, 0.5328], ["Ga", 0.1702, 0.6682, 0.4949], ["Ga", 0.3329, 0.997, 0.4947], ["Ga", 0.1634, 0.1668, 0.4953], ["Ga", 0.3353, 0.5003, 0.4955], ["Ga", 0.5005, 0.8359, 0.4941], ["Ga", 0.5037, 0.3353, 0.4949], ["Ga", 0.6664, 0.6664, 0.4955], ["Ga", 0.8322, 0.9977, 0.4962], ["Ga", 0.6681, 0.1674, 0.4955], ["Ga", 0.8314, 0.5011, 0.4948], ["Ga", 0.9999, 0.8328, 0.4958], ["Ga", 0.9984, 0.3297, 0.4947], ["N", 0.0, 0.5, 0.4824], ["N", 0.1667, 0.8333, 0.4824], ["N", 0.0, 0.0, 0.4824], ["N", 0.1667, 0.3333, 0.4824], ["N", 0.3333, 0.6667, 0.4824], ["N", 0.3333, 0.1667, 0.4824], ["N", 0.5, 0.5, 0.4824], ["N", 0.6667, 0.8333, 0.4824], ["N", 0.5, 0.0, 0.4824], ["N", 0.6667, 0.3333, 0.4824], ["N", 0.8333, 0.6667, 0.4824], ["N", 0.8333, 0.1667, 0.4824], ["Ga", 0.0, 0.5, 0.4444], ["Ga", 0.1667, 0.8333, 0.4444], ["Ga", 0.0, 0.0, 0.4444], ["Ga", 0.1667, 0.3333, 0.4444], ["Ga", 0.3333, 0.6667, 0.4444], ["Ga", 0.3333, 0.1667, 0.4444], ["Ga", 0.5, 0.5, 0.4444], ["Ga", 0.6667, 0.8333, 0.4444], ["Ga", 0.5, 0.0, 0.4444], ["Ga", 0.6667, 0.3333, 0.4444], ["Ga", 0.8333, 0.6667, 0.4444], ["Ga", 0.8333, 0.1667, 0.4444], ["N", 0.1667, 0.6667, 0.432], ["N", 0.3333, 1.0, 0.432], ["N", 0.1667, 0.1667, 0.432], ["N", 0.3333, 0.5, 0.432], ["N", 0.5, 0.8333, 0.432], ["N", 0.5, 0.3333, 0.432], ["N", 0.6667, 0.6667, 0.432], ["N", 0.8333, 1.0, 0.432], ["N", 0.6667, 0.1667, 0.432], ["N", 0.8333, 0.5, 0.432], ["N", 0.0, 0.8333, 0.432], ["N", 1.0, 0.3333, 0.432], ["Ga", 0.1667, 0.6667, 0.3939], ["Ga", 0.3333, 1.0, 0.3939], ["Ga", 0.1667, 0.1667, 0.3939], ["Ga", 0.3333, 0.5, 0.3939], ["Ga", 0.5, 0.8333, 0.3939], ["Ga", 0.5, 0.3333, 0.3939], ["Ga", 0.6667, 0.6667, 0.3939], ["Ga", 0.8333, 1.0, 0.3939], ["Ga", 0.6667, 0.1667, 0.3939], ["Ga", 0.8333, 0.5, 0.3939], ["Ga", 0.0, 0.8333, 0.3939], ["Ga", 1.0, 0.3333, 0.3939], ["N", 0.0, 0.5, 0.3815], ["N", 0.1667, 0.8333, 0.3815], ["N", 0.0, 0.0, 0.3815], ["N", 0.1667, 0.3333, 0.3815], ["N", 0.3333, 0.6667, 0.3815], ["N", 0.3333, 0.1667, 0.3815], ["N", 0.5, 0.5, 0.3815], ["N", 0.6667, 0.8333, 0.3815], ["N", 0.5, 0.0, 0.3815], ["N", 0.6667, 0.3333, 0.3815], ["N", 0.8333, 0.6667, 0.3815], ["N", 0.8333, 0.1667, 0.3815], ["Ga", 0.0, 0.5, 0.3434], ["Ga", 0.1667, 0.8333, 0.3434], ["Ga", 0.0, 0.0, 0.3434], ["Ga", 0.1667, 0.3333, 0.3434], ["Ga", 0.3333, 0.6667, 0.3434], ["Ga", 0.3333, 0.1667, 0.3434], ["Ga", 0.5, 0.5, 0.3434], ["Ga", 0.6667, 0.8333, 0.3434], ["Ga", 0.5, 0.0, 0.3434], ["Ga", 0.6667, 0.3333, 0.3434], ["Ga", 0.8333, 0.6667, 0.3434], ["Ga", 0.8333, 0.1667, 0.3434], ["N", 0.1667, 0.6667, 0.331], ["N", 0.3333, 1.0, 0.331], ["N", 0.1667, 0.1667, 0.331], ["N", 0.3333, 0.5, 0.331], ["N", 0.5, 0.8333, 0.331], ["N", 0.5, 0.3333, 0.331], ["N", 0.6667, 0.6667, 0.331], ["N", 0.8333, 1.0, 0.331], ["N", 0.6667, 0.1667, 0.331], ["N", 0.8333, 0.5, 0.331], ["N", 0.0, 0.8333, 0.331], ["N", 1.0, 0.3333, 0.331], ["H", 0.3333, 1.0, 0.3112], ["H", 0.1667, 0.1667, 0.3112], ["H", 0.3333, 0.5, 0.3112], ["H", 0.5, 0.8333, 0.3112], ["H", 0.6667, 0.6667, 0.3112], ["H", 0.6667, 0.1667, 0.3112], ["H", 0.8333, 0.5, 0.3112], ["H", 0.0, 0.8333, 0.3112], ["H", 1.0, 0.3333, 0.3112], ["Ga", 0.9949, 0.5014, 0.997], ["Ga", 0.1746, 0.8353, 0.9972], ["Ga", 0.9841, 0.9832, 0.9983], ["Ga", 0.167, 0.3424, 0.9981], ["Ga", 0.3513, 0.6679, 0.0045], ["Ga", 0.3296, 0.1749, 0.999], ["Ga", 0.5028, 0.5164, 0.0052], ["Ga", 0.6493, 0.819, 0.0036], ["Ga", 0.5045, 0.0034, 0.998], ["Ga", 0.6626, 0.3349, 0.9995], ["Ga", 0.826, 0.66, 0.9981], ["Ga", 0.8373, 0.1656, 0.9983], ["N", 0.1738, 0.6651, 0.0101], ["N", 0.3376, 0.0079, 0.0106], ["N", 0.1538, 0.1637, 0.0103], ["N", 0.3283, 0.4936, 0.0154], ["N", 0.4993, 0.844, 0.0152], ["N", 0.4982, 0.3414, 0.0122], ["N", 0.6738, 0.6703, 0.0154], ["N", 0.8229, 0.9921, 0.0117], ["N", 0.6694, 0.169, 0.0114], ["N", 0.8316, 0.4987, 0.0122], ["N", 0.0011, 0.8257, 0.0109], ["N", 0.999, 0.3365, 0.0112], ["Ga", 0.166, 0.6661, 0.0494], ["Ga", 0.3343, 0.0008, 0.0492], ["Ga", 0.1643, 0.1663, 0.0491], ["Ga", 0.3312, 0.4977, 0.0524], ["Ga", 0.5003, 0.8362, 0.0522], ["Ga", 0.5, 0.3332, 0.0504], ["Ga", 0.6694, 0.6676, 0.0523], ["Ga", 0.8329, 0.0001, 0.05], ["Ga", 0.6673, 0.1667, 0.0495], ["Ga", 0.8333, 0.5, 0.0498], ["Ga", 0.0001, 0.8319, 0.0492], ["Ga", 0.9999, 0.3343, 0.0494], ["N", 0.0, 0.5, 0.0629], ["N", 0.1667, 0.8333, 0.0629], ["N", 0.0, 0.0, 0.0629], ["N", 0.1667, 0.3333, 0.0629], ["N", 0.3333, 0.6667, 0.0629], ["N", 0.3333, 0.1667, 0.0629], ["N", 0.5, 0.5, 0.0629], ["N", 0.6667, 0.8333, 0.0629], ["N", 0.5, 0.0, 0.0629], ["N", 0.6667, 0.3333, 0.0629], ["N", 0.8333, 0.6667, 0.0629], ["N", 0.8333, 0.1667, 0.0629], ["Ga", 0.0, 0.5, 0.101], ["Ga", 0.1667, 0.8333, 0.101], ["Ga", 0.0, 0.0, 0.101], ["Ga", 0.1667, 0.3333, 0.101], ["Ga", 0.3333, 0.6667, 0.101], ["Ga", 0.3333, 0.1667, 0.101], ["Ga", 0.5, 0.5, 0.101], ["Ga", 0.6667, 0.8333, 0.101], ["Ga", 0.5, 0.0, 0.101], ["Ga", 0.6667, 0.3333, 0.101], ["Ga", 0.8333, 0.6667, 0.101], ["Ga", 0.8333, 0.1667, 0.101], ["N", 0.1667, 0.6667, 0.1134], ["N", 0.3333, 1.0, 0.1134], ["N", 0.1667, 0.1667, 0.1134], ["N", 0.3333, 0.5, 0.1134], ["N", 0.5, 0.8333, 0.1134], ["N", 0.5, 0.3333, 0.1134], ["N", 0.6667, 0.6667, 0.1134], ["N", 0.8333, 1.0, 0.1134], ["N", 0.6667, 0.1667, 0.1134], ["N", 0.8333, 0.5, 0.1134], ["N", 0.0, 0.8333, 0.1134], ["N", 1.0, 0.3333, 0.1134], ["Ga", 0.1667, 0.6667, 0.1514], ["Ga", 0.3333, 1.0, 0.1514], ["Ga", 0.1667, 0.1667, 0.1514], ["Ga", 0.3333, 0.5, 0.1514], ["Ga", 0.5, 0.8333, 0.1514], ["Ga", 0.5, 0.3333, 0.1514], ["Ga", 0.6667, 0.6667, 0.1514], ["Ga", 0.8333, 1.0, 0.1514], ["Ga", 0.6667, 0.1667, 0.1514], ["Ga", 0.8333, 0.5, 0.1514], ["Ga", 0.0, 0.8333, 0.1514], ["Ga", 1.0, 0.3333, 0.1514], ["N", 0.0, 0.5, 0.1639], ["N", 0.1667, 0.8333, 0.1639], ["N", 0.0, 0.0, 0.1639], ["N", 0.1667, 0.3333, 0.1639], ["N", 0.3333, 0.6667, 0.1639], ["N", 0.3333, 0.1667, 0.1639], ["N", 0.5, 0.5, 0.1639], ["N", 0.6667, 0.8333, 0.1639], ["N", 0.5, 0.0, 0.1639], ["N", 0.6667, 0.3333, 0.1639], ["N", 0.8333, 0.6667, 0.1639], ["N", 0.8333, 0.1667, 0.1639], ["Ga", 0.0, 0.5, 0.2019], ["Ga", 0.1667, 0.8333, 0.2019], ["Ga", 0.0, 0.0, 0.2019], ["Ga", 0.1667, 0.3333, 0.2019], ["Ga", 0.3333, 0.6667, 0.2019], ["Ga", 0.3333, 0.1667, 0.2019], ["Ga", 0.5, 0.5, 0.2019], ["Ga", 0.6667, 0.8333, 0.2019], ["Ga", 0.5, 0.0, 0.2019], ["Ga", 0.6667, 0.3333, 0.2019], ["Ga", 0.8333, 0.6667, 0.2019], ["Ga", 0.8333, 0.1667, 0.2019], ["N", 0.1667, 0.6667, 0.2144], ["N", 0.3333, 1.0, 0.2144], ["N", 0.1667, 0.1667, 0.2144], ["N", 0.3333, 0.5, 0.2144], ["N", 0.5, 0.8333, 0.2144], ["N", 0.5, 0.3333, 0.2144], ["N", 0.6667, 0.6667, 0.2144], ["N", 0.8333, 1.0, 0.2144], ["N", 0.6667, 0.1667, 0.2144], ["N", 0.8333, 0.5, 0.2144], ["N", 0.0, 0.8333, 0.2144], ["N", 1.0, 0.3333, 0.2144], ["H", 0.3333, 1.0, 0.2342], ["H", 0.1667, 0.1667, 0.2342], ["H", 0.3333, 0.5, 0.2342], ["H", 0.5, 0.8333, 0.2342], ["H", 0.6667, 0.6667, 0.2342], ["H", 0.6667, 0.1667, 0.2342], ["H", 0.8333, 0.5, 0.2342], ["H", 0.0, 0.8333, 0.2342], ["H", 1.0, 0.3333, 0.2342], ["O", 0.2855, 0.9963, 0.6336], ["O", 0.5057, 0.0705, 0.5798], ["Sr", 0.1512, 0.4359, 0.666], ["Sr", 0.8293, 0.7674, 0.6744], ["O", 0.1085, 0.7186, 0.7651], ["Sr", 0.6327, 0.6126, 0.8859], ["O", 0.4978, 0.6748, 0.9783], ["O", 0.4566, 0.3236, 0.9063], ["Mg", 0.6811, 0.9071, 0.8614], ["O", 0.3831, 0.5542, 0.6922], ["Sr", 0.2654, 0.6532, 0.9487], ["O", 0.9406, 0.3403, 0.7522], ["Mg", 0.5969, 0.2719, 0.896], ["O", 0.8562, 0.4346, 0.808], ["Mg", 0.6913, 0.1679, 0.6022], ["Sr", 0.8682, 0.6174, 0.7794], ["Mg", 0.7837, 0.1844, 0.8891], ["O", 0.494, 0.6715, 0.9179], ["Sr", 0.9439, 0.5176, 0.8837], ["O", 0.7003, 0.5005, 0.688], ["Sr", 0.8212, 0.4397, 0.6555], ["O", 0.6635, 0.1969, 0.7046], ["O", 0.8149, 0.5789, 0.9107], ["O", 0.1655, 0.4082, 0.5798], ["O", 0.2694, 0.2901, 0.6295], ["O", 0.9799, 0.5186, 0.9614], ["O", 0.4143, 0.8756, 0.6968], ["Sr", 0.1202, 0.5156, 0.7815], ["O", 0.6083, 0.3373, 0.6297], ["O", 0.9884, 0.2906, 0.885], ["O", 0.0753, 0.9885, 0.8009], ["O", 0.97, 0.9987, 0.6413], ["Sr", 0.1681, 0.0897, 0.7118], ["Sr", 0.2094, 0.4151, 0.7265], ["Sr", 0.1419, 0.7657, 0.6584], ["Sr", 0.9915, 0.7847, 0.9378], ["Sr", 0.6793, 0.878, 0.941], ["Sr", 0.4925, 0.0976, 0.664], ["O", 0.1971, 0.3973, 0.9628], ["O", 0.6833, 0.4279, 0.754], ["Mg", 0.6978, 0.4934, 0.6008], ["O", 0.2025, 0.8373, 0.962], ["Sr", 0.8283, 0.1163, 0.7253], ["O", 0.9458, 0.6516, 0.6285], ["O", 0.3604, 0.586, 0.764], ["Sr", 0.7051, 0.2418, 0.7742], ["Sr", 0.5067, 0.301, 0.7173], ["Sr", 0.4897, 0.4614, 0.7694], ["Sr", 0.9304, 0.3017, 0.8342], ["Mg", 0.0032, 0.803, 0.6001], ["Sr", 0.8508, 0.4459, 0.7181], ["Sr", 0.5208, 0.7614, 0.7274], ["Sr", 0.2551, 0.4122, 0.8693], ["O", 0.0375, 0.2226, 0.6969], ["Mg", 0.3064, 0.1438, 0.8887], ["Mg", 0.6901, 0.1794, 0.9515], ["O", 0.0599, 0.8562, 0.6934], ["O", 0.441, 0.0673, 0.8898], ["Sr", 0.0037, 0.365, 0.9322], ["Sr", 0.7435, 0.8591, 0.6071], ["O", 0.5338, 0.9915, 0.9619], ["Sr", 0.1851, 0.7755, 0.7192], ["Sr", 0.0429, 0.52, 0.6042], ["Sr", 0.477, 0.4548, 0.9447], ["Sr", 0.3855, 0.5322, 0.6075], ["Sr", 0.9787, 0.0332, 0.88], ["Sr", 0.3782, 0.869, 0.6073], ["O", 0.1505, 0.7802, 0.5817], ["O", 0.6022, 0.6676, 0.6357], ["O", 0.1641, 0.6123, 0.9071], ["Sr", 0.0393, 0.1906, 0.6072], ["O", 0.7169, 0.9882, 0.8973], ["O", 0.3446, 0.0351, 0.7347], ["O", 0.9453, 0.321, 0.635], ["O", 0.4832, 0.4919, 0.8494], ["Sr", 0.4057, 0.2082, 0.6039], ["O", 0.6163, 0.0106, 0.6318], ["Mg", 0.5074, 0.0263, 0.7228], ["O", 0.7494, 0.3611, 0.5817], ["O", 0.2023, 0.1774, 0.8624], ["Sr", 0.2569, 0.9679, 0.7772], ["O", 0.9421, 0.9443, 0.9635], ["O", 0.8164, 0.6794, 0.5824], ["O", 0.7556, 0.286, 0.9189], ["O", 0.7694, 0.06, 0.8363], ["O", 0.0116, 0.9782, 0.5834], ["O", 0.3273, 0.2063, 0.9643], ["O", 0.4695, 0.1933, 0.8101], ["O", 0.6757, 0.6392, 0.8002], ["Sr", 0.3654, 0.0515, 0.9392], ["Sr", 0.4966, 0.7691, 0.6647], ["Sr", 0.6407, 0.424, 0.8285], ["Sr", 0.8457, 0.0961, 0.6633], ["O", 0.8513, 0.1656, 0.9623], ["O", 0.4836, 0.8179, 0.8509], ["O", 0.7185, 0.2952, 0.865], ["O", 0.1459, 0.0217, 0.9132], ["O", 0.8131, 0.1158, 0.5824], ["Sr", 0.8401, 0.8857, 0.8141], ["Mg", 0.79, 0.4771, 0.9448], ["Mg", 0.1956, 0.1045, 0.6495], ["O", 0.7179, 0.8909, 0.6947], ["Sr", 0.1122, 0.1534, 0.9459], ["O", 0.0492, 0.5566, 0.6886], ["O", 0.264, 0.6448, 0.6321], ["O", 0.6142, 0.9985, 0.7503], ["O", 0.7683, 0.6238, 0.9642], ["Sr", 0.5374, 0.0711, 0.842], ["O", 0.5134, 0.4454, 0.5815], ["O", 0.1874, 0.4238, 0.8245], ["Sr", 0.2438, 0.2089, 0.8177], ["O", 0.3164, 0.2943, 0.7424], ["Sr", 0.4508, 0.6354, 0.8187], ["Sr", 0.4899, 0.4403, 0.6623], ["Sr", 0.4031, 0.8086, 0.8925], ["O", 0.3422, 0.1925, 0.6788], ["O", 0.7959, 0.8193, 0.8604], ["O", 0.5041, 0.7352, 0.574], ["O", 0.6417, 0.3154, 0.9641]]}, "definitions": "The barrier for holes is the channel's valence edge less the insulator's, and that for electrons is the insulator's conduction edge less the channel's. By our own rule, the glass's valence edge passes over one filled level for every 20 anions, which in oxides usually puts it 0.2 to 0.7 eV under the highest, and with nitrogen can put it further. Its conduction edge passes over up to as many empty levels that are spread over fewer than ten atoms.", "run_times": ["r²SCAN and HSE06 on the channel's crystal (4 atoms): 11 s on 16 vCPUs (Intel Xeon).", "melt, quench and vibrations of the glass with PET-MAD, 6 runs (110 atoms): 1,701 to 2,383 s each on 4 vCPUs (AMD EPYC).", "r²SCAN relaxation of the glass in the DFT code, 6 runs (110 atoms): 141 to 866 s each on 16 vCPUs (AMD EPYC, Intel Xeon).", "levels of the glass in the DFT code, once with HSE06 and twice with dielectric-dependent PBE0, 6 runs (110 atoms): 374 to 1,524 s each on 16 vCPUs (AMD EPYC, Intel Xeon).", "melt and quench of the insulator on the channel with PET-MAD, 10 runs (287 atoms): 663 to 1,899 s each on 16 vCPUs (AMD EPYC, Intel Xeon).", "r²SCAN relaxation of the stack in the DFT code, 10 runs (377 atoms): 468 to 1,275 s each on 16 vCPUs (AMD EPYC, Intel Xeon)."]}